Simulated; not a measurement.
{"step": "Al(CH3)3Br* → Al(CH3)2Br* + CH3*", "face": "Al₃Ta(110)", "about": "Part of a network of reactions for the thermal atomic layer deposition of Al3Ta on itself. The slab was cut from the crystal at rev-vdW-DF2's lattice (a = 3.846, c = 8.550 Å), and is 8.1 Å thick, with its lowest 57% of atoms held and Al outermost. In rev-vdW-DF2 it had the lowest surface energy of 23 endings of 9 low-index faces that aren't polar, each in its smallest cell, at chemical potentials midway between those of the film's equilibria with its two neighbouring solids. In rev-vdW-DF2's tests of this slab with Cl, CO and an adatom, a finer k-mesh than the energies' moved an energy of adsorption by up to 0.01 eV (0.7%), a wider cell (where the site was the same) by 0.01 eV (0.6%), and more held layers by 0.04 eV (2.3%), where the percentages are of those energies' mean size.", "method": "Plane-wave PAW DFT in our DFT code. rev-vdW-DF2 made the structures and vibrations, from starts that learned potentials proposed, and r²SCAN+rVV10, optB88-vdW and RPBE are single points on those structures. optB88-vdW is close kin to rev-vdW-DF2, so their agreement shows little, and RPBE has no dispersion, so it binds large fragments too weakly. A star marks what is adsorbed. Each fragment is alone in its cell on a clean face, where a film that grows is crowded and rough. Energies are electronic, with no zero-point energy unless they say so. The slab is Al66Ta18, with its lowest 48 atoms held, in a cell of 1.40 nm² by 27.5 Å, with a dipole correction. Its k-mesh is 2×2 shifted for structures and 3×3 for energies, which are extrapolated from a Gaussian smearing of 0.2 eV. Each energy had a search for lower electronic states. rev-vdW-DF2's also tested for a magnet, and the other methods have spin only where it found one. Wavenumbers are with the slab held still, so by the reduced mass the stretch of a bond to one of its atoms is too low, by up to about half where that atom is much the lighter. Reactants and products are each at their lowest found, and apart, from runs that aren't among those timed here. Atoms count as bonded within 1.22 times the sum of their covalent radii plus 0.1 Å, and hollows of different stacking aren't told apart.", "search": "The learned potential PET-MAD began 18 scans and 40 guesses with the bonds half made, and refined the lowest, which it also tried at 24 other places. Another learned potential climbed from 32 copies of the lowest tops. DFT tried 4 of the lowest paths, and a lower one may exist. Moves between sites and conformers are taken to be faster than the step. One calculator jumped between all these structures, which is the likely cause of any warning on its trajectory's energy.", "known_errors": ["Against 15 barriers of small molecules on Ru, Rh, Ir and NiAl, derived from measurements (three are those of functionals that match molecular beams, one of them RPBE), the mean absolute error was 0.41 eV (46% of the mean size) in rev-vdW-DF2, 0.50 (55%) in r²SCAN+rVV10, 0.35 (39%) in optB88-vdW and 0.16 (18%) in RPBE. On average rev-vdW-DF2 put the 7 from the gas 0.56 eV (77%) too low, the 5 splittings on the surface 0.29 eV (31%) too low and the 3 recombinations 0.28 eV (22%) too high. In rev-vdW-DF2, 29 differences between them of over 0.2 eV (0.87 on average) were 58% off, and 86% had the right sign. So rev-vdW-DF2 missed our pass mark (0.2 eV and 25%, with differences under 50% off and 85% right in sign). RPBE met it. Trends between faces are barely tested. No measured case had a halogen, a precursor or a large ligand, or was on Mo or a silicide.", "In all 26 whole reactions that were checked against tabulated enthalpies (of metal halides, carbonyls and RuO₄), all four methods put the way from the gaseous precursor to the film too far uphill, by a mean 1.6 to 1.9 eV a molecule (47% to 57% of the mean size). Their spread doesn't show this error, and how it's shared among the steps is unknown.", "A random 162 steps were searched again on PET-MAD alone, about three times as hard and from another seed. In rev-vdW-DF2 its top was over 0.1 eV lower (about 14% of a typical barrier) in 24, and that much higher in 11. Only 10 of the lower ones were converged saddles that lead to the products, and those were at most 0.5 eV lower.", "As a test of the program alone, VASP made r²SCAN+rVV10 single points on the same structures for 1099 steps of smaller fragments without spin. Its barriers differed from our DFT code's by a mean 0.004 eV (0.6% of their mean size), and by at most 0.03."], "outcome": "The top is a saddle that was converged on DFT's forces, with a negative curvature along its mode. DFT relaxations from its two sides gave the structures before and after it. Those could stop at 0.05 eV/Å, so either may be a shelf and no true minimum.", "top_above_the_reactants_eV": {"rev-vdW-DF2": 0.4, "r²SCAN+rVV10": 0.44, "optB88-vdW": 0.39, "RPBE": 0.35, "range": "0.09 eV, 23% of their mean size (0.05 eV without RPBE)"}, "reaction_energy_eV": {"rev-vdW-DF2": -0.62, "r²SCAN+rVV10": -0.73, "optB88-vdW": -0.51, "RPBE": -0.43, "range": "0.30 eV, 52% of their mean size (0.22 eV without RPBE)", "signs": "agree"}, "rates": {"about": "By transition-state theory, at kT/h over the highest in free energy of the top and the two sides, with no tunnelling, diffusion or count of equivalent paths. Where two fragments meet, a constant is per site, and is to be multiplied by both coverages. The adsorbate's atoms vibrate harmonically on a rigid slab, with imaginary modes and those under 50 cm⁻¹ raised to that, which understates the entropy of what is loosely bound.", "°C": [200, 300, 400], "forward": {"rev-vdW-DF2_zero_point_change_to_the_top_eV": 0.0, "rev-vdW-DF2_prefactor_over_the_top_at_300_°C_per_s": "5.6e+12", "log10_rate_constant_per_s": {"rev-vdW-DF2": [8.5, 9.3, 9.8], "r²SCAN+rVV10": [8.0, 8.9, 9.5], "optB88-vdW": [8.6, 9.3, 9.8], "RPBE": [9.1, 9.7, 10.2], "range": [1.1, 0.8, 0.7], "range_without_RPBE": [0.6, 0.4, 0.3]}}, "backward": {"rev-vdW-DF2_zero_point_change_to_the_top_eV": 0.0, "rev-vdW-DF2_prefactor_over_the_top_at_300_°C_per_s": "1.7e+13", "log10_rate_constant_per_s": {"rev-vdW-DF2": [2.3, 4.2, 5.6], "r²SCAN+rVV10": [0.7, 2.9, 4.4], "optB88-vdW": [3.6, 5.3, 6.5], "RPBE": [4.9, 6.4, 7.4], "range": [4.2, 3.5, 3.0], "range_without_RPBE": [2.9, 2.4, 2.1]}}}, "in_rev-vdW-DF2": {"apart": {"Al(CH3)3Br*": "Br to 1 Al", "Al(CH3)2Br*": "Al to 3 Al and 1 Ta; Br to 1 Al; C to 1 Al", "CH3*": "C to 1 Al"}, "along_the_path": {"before": {"eV_against_the_top_on_the_structures_mesh": -0.19, "parting_Al1–C3_Å": 2.31, "bonded": "Br to 1 Al; C to 1 Al"}, "top": {"eV_against_the_top_on_the_structures_mesh": 0.0, "parting_Al1–C3_Å": 3.4, "bonded": "Br to 1 Al; C to 1 Al"}, "after": {"eV_against_the_top_on_the_structures_mesh": -0.87, "parting_Al1–C3_Å": 3.22, "bonded": "Al to 3 Al and 1 Ta; Br to 1 Al; C to 1 Al (×2)"}}, "at_the_top": {"bonds_to_the_slab_Å": {"Br2–Al(s)": [2.88], "C3–Al(s)": [2.02]}, "own_bonds_Å": {"Al1–Br2": 2.36, "Al1–C7": 1.95, "Al1–C11": 1.95}, "bader_charge_e": -0.8, "bader_charges_e": {"Al1": 2.21, "Br2": -0.82, "C3": -0.65, "C7": -0.74, "C11": -0.75}, "work_function_eV": {"clean": 4.01, "with_it": 3.74}, "largest_move_of_a_slab_atom_Å": 0.29, "wavenumbers_cm-1": "42i 9 22 27 44 61 80 99 121 131 134 146 151 176 300 456 556 578 588 616 636 682 709 716 1126 1178 1187 1379 1386 1391 1395 1396 1402 2858 2917 2932 2954 2988 2993 3002 3011 3024", "structure_Å": "Al1 0.00 0.00 3.81; Br2 1.60 -1.49 2.93; C3 -1.23 2.78 2.31; H4 -2.14 2.36 2.77; H5 -0.35 2.20 2.65; H6 -1.10 3.80 2.70; C7 0.83 1.27 5.03; H8 1.25 0.74 5.90; H9 1.65 1.81 4.55; H10 0.10 2.01 5.40; C11 -1.85 -0.54 3.55; H12 -1.96 -1.64 3.58; H13 -2.23 -0.20 2.58; H14 -2.50 -0.10 4.33; Al(s) 1.42 -1.48 0.05; Al(s) -1.29 2.78 0.29"}}, "run_times": ["a search for a fragment's poses with the learned potential PET-MAD (98 atoms): 306 s on 16 vCPUs (AMD EPYC).", "a search for a step's saddles with the learned potential PET-MAD (98 atoms): 1,730 s on 16 vCPUs (AMD EPYC).", "rev-vdW-DF2 search for a saddle and its ends in our DFT code, with the learned potential PET-MAD choosing the steps (98 atoms): 2,124 s on 16 vCPUs (AMD EPYC).", "rev-vdW-DF2 relaxation of a slab in our DFT code (84 atoms): 35 s on 16 vCPUs (AMD EPYC).", "rev-vdW-DF2 single point on a slab in our DFT code, with a search for lower electronic states, 3 runs (84 to 98 atoms): 17 to 232 s each on 16 vCPUs (AMD EPYC).", "r²SCAN+rVV10 single point on a slab in our DFT code, with a search for lower electronic states, 2 runs (84 to 98 atoms): 101 to 137 s each on 16 vCPUs (AMD EPYC).", "optB88-vdW single point on a slab in our DFT code, with a search for lower electronic states, 2 runs (84 to 98 atoms): 38 to 68 s each on 16 vCPUs (AMD EPYC).", "RPBE single point on a slab in our DFT code, with a search for lower electronic states, 2 runs (84 to 98 atoms): 36 to 43 s each on 16 vCPUs (AMD EPYC).", "searches for saddles and their ends with a learned potential, and not DFT (98 atoms): 22 s on one shared H100.", "rev-vdW-DF2 force constants of an adsorbate by finite differences in our DFT code, 3 runs (98 atoms): 402 to 426 s each on 16 vCPUs (AMD EPYC)."]}